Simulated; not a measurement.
{"formula": "KIn2UBr8", "space_group": "P2/m", "property": "refractive index and optical absorption", "method": {"name": "r²SCAN+rVV10 by independent particles, moved to HSE06's gap, without excitons, local fields, phonons or spin–orbit coupling", "program": "dft"}, "notes": ["The remaining notes are on the crystal's structure and ground state.", "A partly filled 5f shell has several states in r²SCAN, and a calculation can end in one that is up to 0.1 eV per atom above the lowest, with another gap and another ranking of the magnetic orders.", "The ground state's moments on uranium are the spins alone, without the orbital moments that spin–orbit coupling brings. The real moments on uranium, and their order, may be quite different, or they may vanish.", "r²SCAN puts the filled 5f levels of uranium too high and the empty ones too low, so the real gap may be much wider than r²SCAN's, as it was by 1.5 to 2 eV in our tests of three dioxides.", "r²SCAN+rVV10 can choose the wrong magnetic order, or give one to a crystal that really has none."], "caution": "Some of these results are doubtful; see the notes after them.", "structure": {"cell": {"a": 6.655, "b": 9.094, "c": 7.17, "beta": 89.48}, "sites": [["K", "1a", 0, 0, 0], ["In", "2l", 0.5, 0.242, 0.5], ["U", "1b", 0, 0.5, 0], ["Br", "2m", 0.2737, 0, 0.3657], ["Br", "2n", 0.22, 0.5, 0.3253], ["Br", "4o", 0.2539, 0.2795, 0.8572]], "relaxed_in": "r²SCAN+rVV10", "starting_structure": "a calculated one from the Alexandria database"}, "values": {"refractive_index_at_589_nm": null, "onset_of_direct_absorption_at_1_per_μm_eV": null}, "ground_state": {"method": "r²SCAN+rVV10", "program": "dft", "energy_above_hull_meV_per_atom": 136, "magnetic_order": "antiferromagnetic"}, "notes_on_the_results": {"notes": ["The unshifted direct gap is under 0.15 eV. The dipoles grow as one over that gap, and a shift doesn't shrink them, so the absorption near the edge can be far too high. So none of the figures in these notes is given as a value.", "Optical spectrum by independent particles, in the DFT code with r²SCAN+rVV10, without excitons, local fields, phonons or spin–orbit coupling. Every transition is moved up by 0.26 eV, which makes the least direct gap 0.38 eV, as in HSE06. The band gap in HSE06 is 0.34 eV, and without phonons nothing is absorbed between the two.", "The transition across r²SCAN+rVV10's least direct gap is weak: its Kane energy 2|p|²/m is 0.22 eV, as a mean over polarisations. The first one at that point whose mean Kane energy is 1 eV or more lies 2.89 eV higher.", "Averaged over polarisations, absorption reaches 1 per μm (10⁴ cm⁻¹) at 0.40 eV, which is 0.06 eV above the band gap of 0.34 eV, and 10 per μm at 0.53 eV. At 589 nm (2.10 eV) it is 3.1 per μm.", "Some polarisation reaches 1 per μm at 0.39 eV, and at 0.53 eV all of them do, a spread of 0.14 eV. The first polarisation lies along b and the last at 21° from a, 90° apart.", "Up to 7 eV, the mean ε₂, smoothed by 0.1 eV, has 5 peaks, of which the lowest in energy and the most prominent are 14 at 0.6 eV, 5.1 at 1.0 eV, 0.69 at 2.0 eV and 2.8 at 4.5 eV.", "With the ions held, the mean permittivity is 10.72 in the static limit, for a long-wave index of 3.27 and a birefringence of 1.490. At 589 nm the mean refractive index is 1.82 (1.65 at 33° from c, 1.79 along b and 2.01 at 34° from a), with a birefringence of 0.353. That photon's energy lies above the direct gap, so the index there is the real part of a complex one, and can change fast with the wavelength. The mean index rises by 0.1379 from 656 to 486 nm, for an Abbe number of 6.0, which doesn't count, since the crystal absorbs at or near those wavelengths.", "Sunlight (AM1.5G) offers 67.9 mA/cm² above the band gap of 0.34 eV, of which a film 500 nm thick on a mirror, with no reflection at its front, absorbs 64.9. With only the radiative loss of a perfect absorber with that gap, the film's efficiency would be 6.7%.", "The shift exceeds the gap that it corrects, so the strength of the absorption near the edge is uncertain. In a magnet one shift for all transitions is crude, and those within an ion's own shell, which colour many such crystals, are missing. With uranium, spin–orbit coupling could lower the edge by anything from almost nothing to about 1.2 eV, and no value from this spectrum is corrected for that. If p, d or f levels of uranium form a band edge, spin–orbit coupling mixes them, which can brighten a weak or forbidden transition, though not one that parity forbids, and can shrink the spread between polarisations. r²SCAN+rVV10 misplaces the f levels of uranium, so the transitions from or to them are unreliable.", "The remaining notes are on the crystal's structure and ground state.", "The crystal's strongest bonds, judged by their lengths, formed layers before its relaxation, and now form a three-dimensional network."], "on_the_method": {"known_error": "Our tests don't cover a spectrum that fails its checks."}}, "run_times": {"this_property": ["HSE06 single point with band energies, 4 runs (24 atoms, 12 k-points, spin-polarised): from 23 min (bands at 8 k-points) to 52 min (bands at 6 k-points) on 32 vCPUs (Intel Xeon), summing to 2.2 h.", "PBEsol+U single point, 2 runs (24 atoms, 6 k-points, spin-polarised): 22 to 78 s each on 4 vCPUs (Intel Xeon).", "PBEsol+U search for the lowest filling of the orbitals (24 atoms, 6 k-points, spin-polarised, light settings): 6.3 min on 4 vCPUs (Intel Xeon).", "r²SCAN+rVV10 single point with independent-particle optics, 2 runs (24 atoms, 108 k-points, spin-polarised): 21 min (1 k-point for the optics, 57 empty bands) and 76 min (171 empty bands, k·p interpolation between the k-points) on 32 vCPUs (Intel Xeon).", "Together these used 122 vCPU-hours."]}}